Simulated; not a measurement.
{"material": "amorphous Hf₂Si₂O₅N₂", "defect": "Mo in place of Hf", "method": "These results are calculated by density functional theory, in the hybrid HSE06 unless a key names another functional. The film is modelled by 6 periodic cells, with no surface, which were chosen from 12 for a low energy, a wide gap and few dangling bonds. First the learned potential PET-MAD-S 1.6 quenched them from the melt at about 70 K/ps, with springs to keep hot anions from pairing. r²SCAN then aged each by keeping whichever of over 100 local disturbances lowered it, and r²SCAN+rVV10 relaxed it to zero stress. Plain r²SCAN then relaxed its atoms once more. Each site is a random Hf atom of a cell. The film only relaxes about the defect, and isn't melted or annealed with it, so an impurity that was there during growth may be bonded otherwise. Our plane-wave PAW DFT code relaxed each charge at fixed volume and spin, first in r²SCAN (500 eV) from distorted starts and from the neighbouring charges' structures, and then in HSE06 (450 eV) from the best of those, at Γ. Spin–orbit coupling and zero-point motion are left out. Charged cells have Kumagai and Oba's correction, and vertical levels that of Gake et al., both in our own code, with the film's dielectric constants from perturbation theory in r²SCAN, at Γ in one to three of its cells.", "known_error": "In our tests, mostly on vacancies, H and main-group guests in oxides and nitrides, a site's thermodynamic level in HSE06 moved by 0.05 eV in VASP at the same structures (root mean square), by 0.2 in a cell four times as large, and by 0.2 with 60% more starts, which moved a mean of six sites by 0.1. Most hardly moved, and a few by 1 eV or more. Those starts moved HSE06's vertical levels by 0.4 eV, and formation energies in both HSE06 and r²SCAN by 0.2, apart from two sites in Si₃N₄. Where we compared them, HSE06's gaps of such cells lay from about 1.5 eV under measured ones (SiO₂ and AlN) to about 1 over (Nb₂O₅), so whether a level near an edge is in a real film's gap isn't settled.", "check_against_measurements": "We found no measured level of an identified defect in an amorphous nitride. In HSE06, eleven vertical levels in amorphous oxides were 0.9 eV from measured absorption, photoemission and detrapping energies (root mean square), which misses our bar of 0.6, though an absorption also has the attraction that these leave out. The error in a change was 1.2 eV, against 2.1 for predicting none. HSE06's thermodynamic levels in two silicate glasses failed against redox potentials in melts: under 80% of pairs were in order, and changes were worse than predicting none. A melt compensates each charge and these cells don't, and the errors follow the defect's charge, by about 1 eV for each unit.", "definitions": "A level is the Fermi level at which two relaxed charges are equal in energy, whatever barrier lies between them. A vertical level keeps the atoms of its first charge, and has no attraction between electron and hole. Each method's edges are its own highest filled and lowest empty levels of the same cell with nothing added. They can be tail states, and they and the film's own traps can lie on the miscoordinated atoms that a fast quench leaves. U is the level at which a charge gains an electron less that at which it loses one. It is given only at sites where every carrier is on or beside the defect, and the spin on the Mo changes in both steps with no bond between anions made or broken, so its mean needn't be the difference of the mean levels. A carrier counts as spread if under about half of it lies in a sphere of 15 atoms' volume. So small a cell can't hold a shallow, hydrogen-like state. A state with no unpaired electron is spin-restricted. Each method has its own state of each charge, which is the lowest that it found, except that one with a spread carrier has to be 0.7 eV lower to count, and one with a carrier trapped elsewhere 0.5 eV. Charges that weren't tried can be lower, as the film itself can trap further carriers. A bond is any contact within 0.45 Å of the covalent radii's sum that no third atom bridges at over 80°. Formation energies have the Fermi level at the method's own valence edge, and exchange atoms with bcc Mo and hcp Hf. They leave out what the glass itself gained, where undoing the defect shows a gain. If the Mo held all the change, its formal valence would be the charge plus 4. An atom's spin or share is that in its Voronoi cell.", "charges_tried": ["+2", "+1", "0", "−1"], "site": "2 of 6", "place_angstrom": [5.5, 1.24, 3.21], "bonds_of_the_Hf_that_was_there_in_r2scan": "O at 1.97, O at 2.09, N at 2.11, O at 2.21, O at 2.22, O at 2.32, O at 2.42 Å", "the_host_cells_atoms_by_number_of_bonds_in_r2scan": {"Hf": {"5": 5, "6": 8, "7": 7}, "N": {"3": 13, "4": 7}, "O": {"2": 19, "3": 27, "4": 4}, "Si": {"4": 20}}, "structure_before_relaxing_made_from_the_r2scan_host": {"lattice_angstrom": [[11.455, 0.449, -0.121], [0.453, 11.034, -0.232], [-0.119, -0.224, 11.105]], "positions_angstrom": {"Hf1": [3.42, 9.98, 8.93], "Hf2": [8.61, 2.33, 2.65], "Hf3": [7.91, 3.06, 6.14], "Hf4": [0.25, 1.92, 4.17], "Hf5": [-0.2, 7.0, 1.95], "Hf6": [10.84, 3.93, 0.81], "Hf7": [9.55, 0.52, 7.88], "Hf8": [0.76, 9.98, 2.59], "Hf9": [3.11, 8.39, 0.63], "Hf10": [9.37, 10.28, 3.95], "Hf11": [5.69, 11.09, 10.83], "Hf12": [2.98, 0.39, 5.94], "Hf13": [1.41, 6.32, 4.52], "Hf14": [6.29, 0.53, 7.94], "Hf15": [3.27, 5.1, 10.76], "Hf16": [2.29, 0.94, 0.86], "Hf17": [9.76, 4.88, 4.41], "Hf18": [0.36, 7.86, 10.0], "Hf19": [6.05, 4.34, 3.21], "N20": [8.46, 10.96, 8.68], "N21": [3.08, 7.4, 5.21], "N22": [2.16, 9.98, 4.39], "N23": [2.19, 0.65, 9.81], "N24": [6.29, 5.25, 1.44], "N25": [8.78, 5.88, 8.66], "N26": [7.44, 10.06, -0.13], "N27": [10.71, 1.06, 9.57], "N28": [4.09, 0.1, 4.29], "N29": [2.78, 10.25, 1.85], "N30": [2.93, 9.82, 6.92], "N31": [2.13, 4.4, 4.07], "N32": [8.01, 3.86, 4.06], "N33": [10.63, 3.36, 5.56], "N34": [4.58, 7.02, 0.16], "N35": [9.26, 3.08, 7.87], "N36": [-0.98, 0.41, 3.71], "N37": [7.49, 3.8, 10.07], "N38": [7.73, 6.61, -0.03], "N39": [6.3, 3.1, 7.65], "O40": [0.54, 2.04, 8.01], "O41": [11.2, 4.92, 7.79], "O42": [0.82, 2.33, 11.0], "O43": [6.53, 8.11, 1.75], "O44": [3.91, 3.89, 6.26], "O45": [6.66, 2.59, 2.12], "O46": [4.42, 1.39, 6.95], "O47": [11.1, 9.52, 8.19], "O48": [9.49, 1.88, 0.83], "O49": [5.96, 2.63, 5.14], "O50": [1.79, 2.24, 2.57], "O51": [4.78, 4.09, 9.86], "O52": [4.21, 9.72, 10.9], "O53": [8.69, 5.34, 6.08], "O54": [2.98, 4.32, 1.33], "O55": [10.85, 6.48, 3.82], "O56": [11.58, 5.56, 1.39], "O57": [7.63, 0.85, 3.7], "O58": [8.05, 1.13, 6.52], "O59": [10.55, 3.53, 2.95], "O60": [0.82, 8.05, 5.99], "O61": [8.17, 8.98, 4.8], "O62": [8.71, 8.35, 9.28], "O63": [10.08, 4.25, 10.18], "O64": [1.64, 4.99, 6.46], "O65": [6.53, 10.06, 6.5], "O66": [4.14, 8.42, 3.0], "O67": [2.09, 8.86, 9.95], "O68": [10.26, 7.17, 10.86], "O69": [8.84, 4.33, 1.4], "O70": [5.84, 1.65, 9.82], "O71": [10.96, 9.1, 3.27], "O72": [1.96, 2.2, 5.59], "O73": [1.64, 7.04, 2.75], "O74": [5.02, 5.92, 3.86], "O75": [0.81, 6.73, 8.41], "O76": [0.7, 11.24, 0.86], "O77": [10.0, 7.54, 6.67], "O78": [10.16, 10.33, -0.39], "O79": [4.31, 3.11, 3.25], "O80": [2.22, 4.58, 9.08], "O81": [7.4, 7.52, 6.89], "O82": [6.23, 10.66, 1.88], "O83": [4.2, 1.37, 1.28], "O84": [5.68, 8.14, 5.05], "O85": [5.38, 10.52, 8.83], "O86": [10.32, 10.22, 5.98], "O87": [8.74, 9.53, 2.18], "O88": [1.95, 6.81, -0.15], "O89": [0.68, 8.61, 1.0], "Si90": [4.51, 7.39, 4.28], "Si91": [2.3, 8.82, 5.71], "Si92": [6.16, 6.86, 0.78], "Si93": [6.97, 8.68, 5.82], "Si94": [10.39, 0.79, 0.0], "Si95": [8.6, 9.83, 9.92], "Si96": [8.82, 6.91, 10.03], "Si97": [7.32, 9.5, 1.47], "Si98": [8.88, 4.2, 9.13], "Si99": [0.72, 1.46, 9.56], "Si100": [10.81, 3.46, 7.26], "Si101": [5.08, 2.83, 6.51], "Si102": [8.71, 6.62, 7.13], "Si103": [3.57, 9.97, 3.29], "Si104": [2.44, 3.81, 5.62], "Si105": [7.65, 4.93, 0.45], "Si106": [1.17, 5.21, 8.08], "Si107": [10.91, 8.87, 6.72], "Si108": [6.04, 3.24, 9.4], "Si109": [2.82, 3.57, 2.73], "Mo110": [5.5, 1.24, 3.21]}}, "gap_in_hse06_ev": 4.17, "gap_in_r2scan_ev": 3.25, "levels": [{"charges": "+2/+1", "above_valence_edge_in_hse06_ev": 0.79, "below_conduction_edge_in_hse06_ev": 3.38, "above_valence_edge_in_r2scan_ev": 0.47}, {"charges": "+1/0", "above_valence_edge_in_hse06_ev": 1.45, "below_conduction_edge_in_hse06_ev": 2.72, "above_valence_edge_in_r2scan_ev": 0.99}, {"charges": "0/−1", "above_valence_edge_in_hse06_ev": 2.54, "below_conduction_edge_in_hse06_ev": 1.64, "above_valence_edge_in_r2scan_ev": 1.96}], "vertical_levels": [{"from_charge": "+2", "to_charge": "+1", "above_valence_edge_in_hse06_ev": 2.41, "below_conduction_edge_in_hse06_ev": 1.77}, {"from_charge": "+1", "to_charge": "0", "above_valence_edge_in_hse06_ev": 2.43, "below_conduction_edge_in_hse06_ev": 1.74}, {"from_charge": "0", "to_charge": "+1", "above_valence_edge_in_hse06_ev": 0.49, "below_conduction_edge_in_hse06_ev": 3.69}, {"from_charge": "0", "to_charge": "−1", "above_valence_edge_in_hse06_ev": 3.7, "below_conduction_edge_in_hse06_ev": 0.47}, {"from_charge": "−1", "to_charge": "0", "above_valence_edge_in_hse06_ev": 1.5, "below_conduction_edge_in_hse06_ev": 2.67}], "u_by_charge_in_hse06_ev": {"+1": 0.66, "0": 1.08}, "states_in_hse06": [{"charge": "+2", "unpaired_electrons": 0, "lowest_of_the_charges_tried_at_fermi_levels": "below 0.79 eV", "formation_energy_in_r2scan_ev": 4.16, "correction_included_in_hse06_ev": 0.11, "bonds_of_the_added_Mo": "O at 1.77, O at 1.78, N at 1.88, O at 1.93, O at 2.17, O at 2.18 Å", "other_minima": [{"uncorrected_energy_over_this_in_hse06_ev": 0.1, "unpaired_electrons": 2, "carriers": "some trapped elsewhere in the film"}, {"uncorrected_energy_over_this_in_hse06_ev": 0.28, "unpaired_electrons": 0}], "unpaired_electrons_tried_in_either_method": [0, 2], "starts": {"HSE06": 3, "r²SCAN": 17}, "largest_force_ev_per_angstrom": 0.024, "relaxed_positions_of_atoms_that_moved_over_0.15_angstrom": {"Hf2": [8.39, 1.99, 2.79], "Hf3": [7.89, 3.25, 6.21], "Hf4": [0.15, 1.74, 4.23], "Hf5": [0.17, 6.72, 1.74], "Hf6": [10.76, 3.7, 0.83], "Hf7": [9.5, 0.66, 7.86], "Hf8": [0.72, 9.89, 2.47], "Hf10": [9.56, 9.94, 4.01], "Hf15": [3.41, 5.07, 10.84], "Hf17": [9.74, 4.78, 4.2], "N23": [2.02, 0.46, 9.85], "N24": [6.5, 5.34, 1.59], "N27": [10.55, 1.1, 9.66], "N28": [4.05, 0.14, 4.07], "N30": [2.97, 9.95, 6.83], "N32": [8.02, 3.65, 3.99], "N34": [4.65, 7.0, 0.31], "N36": [-1.12, 0.2, 3.82], "N37": [7.63, 3.83, 10.23], "N39": [6.3, 3.1, 7.85], "O40": [0.4, 1.73, 7.92], "O41": [11.44, 4.67, 7.96], "O43": [6.76, 8.22, 1.82], "O44": [3.69, 3.87, 6.5], "O45": [6.65, 2.44, 1.98], "O46": [4.66, 1.5, 6.6], "O49": [6.01, 3.66, 5.45], "O50": [1.55, 2.3, 2.51], "O51": [4.9, 4.0, 10.11], "O54": [3.16, 4.22, 1.4], "O55": [10.94, 6.34, 3.64], "O56": [12.09, 5.08, 1.61], "O57": [6.74, 1.07, 4.02], "O58": [7.99, 1.28, 6.52], "O59": [10.45, 3.27, 2.95], "O61": [8.16, 8.78, 4.72], "O62": [8.87, 8.37, 9.3], "O67": [2.23, 8.52, 9.81], "O68": [10.35, 7.03, 10.85], "O69": [9.16, 4.81, 1.47], "O70": [6.01, 1.61, 9.92], "O71": [10.86, 8.88, 2.99], "O76": [0.58, 11.29, 0.93], "O78": [10.05, 10.36, -0.28], "O79": [4.55, 2.81, 3.49], "O80": [2.47, 4.74, 9.05], "O82": [6.05, 10.72, 1.75], "O85": [5.27, 10.68, 8.73], "O87": [8.53, 10.36, 2.33], "O88": [1.86, 6.64, 0.12], "Si92": [6.27, 6.93, 0.89], "Si94": [10.25, 0.81, 0.07], "Si97": [7.31, 9.69, 1.48], "Si99": [0.61, 1.34, 9.55], "Si101": [5.09, 3.12, 6.66], "Si105": [7.82, 5.08, 0.55], "Si108": [6.18, 3.21, 9.59], "Si109": [2.0, 3.92, 2.44], "Mo110": [5.24, 1.22, 3.09]}}, {"charge": "+1", "unpaired_electrons": 1, "carriers": "on or beside the defect", "lowest_of_the_charges_tried_at_fermi_levels": "above 0.79 eV and below 1.45 eV", "formation_energy_in_r2scan_ev": 4.63, "correction_included_in_hse06_ev": 0.07, "bonds_of_the_added_Mo": "N at 1.87, O at 1.88, O at 1.89, O at 1.92, O at 2.01 Å", "atoms_with_most_spin": [{"atom": "Mo110", "spin": 0.82}], "unpaired_electrons_tried_in_either_method": [1], "starts": {"HSE06": 1, "r²SCAN": 10}, "largest_force_ev_per_angstrom": 0.036, "relaxed_positions_of_atoms_that_moved_over_0.15_angstrom": {"Hf3": [7.97, 2.88, 5.95], "Hf10": [9.47, 10.43, 4.1], "Hf16": [2.15, 0.88, 0.75], "N28": [4.08, 0.28, 4.09], "N32": [8.03, 4.03, 3.95], "N36": [-0.76, 0.4, 3.69], "O43": [6.7, 8.13, 1.86], "O45": [6.55, 2.25, 2.47], "O46": [4.48, 1.43, 6.79], "O49": [5.99, 2.99, 5.18], "O52": [4.08, 9.81, 10.88], "O57": [8.31, 1.39, 4.42], "O58": [7.9, 1.02, 6.75], "O61": [8.24, 9.12, 4.9], "O71": [10.8, 9.13, 3.12], "O82": [5.98, 10.69, 1.78], "O83": [4.11, 1.47, 1.13], "O87": [8.44, 10.24, 2.41], "Si97": [7.24, 9.63, 1.57], "Mo110": [4.96, 1.31, 2.81]}}, {"charge": "0", "unpaired_electrons": 2, "carriers": "on or beside the defect", "lowest_of_the_charges_tried_at_fermi_levels": "above 1.45 eV and below 2.54 eV", "formation_energy_in_r2scan_ev": 5.62, "bonds_of_the_added_Mo": "O at 1.92, N at 1.96, O at 1.96, O at 2.01, O at 2.04 Å", "atoms_with_most_spin": [{"atom": "Mo110", "spin": 1.59}], "unpaired_electrons_tried_in_either_method": [0, 2], "starts": {"HSE06": 2, "r²SCAN": 14}, "largest_force_ev_per_angstrom": 0.019, "relaxed_positions_of_atoms_that_moved_over_0.15_angstrom": {"Hf3": [7.97, 2.89, 5.94], "Hf10": [9.47, 10.45, 4.09], "Hf16": [2.16, 0.88, 0.76], "N28": [4.08, 0.21, 4.13], "N32": [8.02, 4.05, 3.95], "N36": [-0.7, 0.36, 3.74], "O43": [6.75, 8.13, 1.86], "O45": [6.58, 2.35, 2.39], "O46": [4.48, 1.42, 6.81], "O49": [6.0, 2.94, 5.16], "O52": [4.07, 9.83, 10.86], "O57": [8.35, 1.43, 4.42], "O58": [7.91, 1.03, 6.74], "O61": [8.24, 9.12, 4.89], "O71": [10.75, 9.13, 3.08], "O79": [4.21, 3.22, 3.22], "O82": [5.86, 10.61, 1.79], "O83": [4.08, 1.51, 1.11], "O87": [8.36, 10.33, 2.45], "Si97": [7.18, 9.67, 1.6], "Mo110": [4.95, 1.36, 2.82]}}, {"charge": "−1", "unpaired_electrons": 3, "carriers": "on or beside the defect", "lowest_of_the_charges_tried_at_fermi_levels": "above 2.54 eV", "formation_energy_in_r2scan_ev": 7.59, "correction_included_in_hse06_ev": 0.22, "bonds_of_the_added_Mo": "O at 2.02, N at 2.04, O at 2.05, O at 2.08, O at 2.12 Å", "atoms_with_most_spin": [{"atom": "Mo110", "spin": 2.37}, {"atom": "O82", "spin": 0.1, "from_the_added_atom_angstrom": 2.0, "bonds": "Si at 1.62, Mo at 2.02, Hf at 2.25 Å"}, {"atom": "O45", "spin": 0.1, "from_the_added_atom_angstrom": 2.1, "bonds": "Hf at 1.98, Mo at 2.12, Hf at 2.19 Å"}], "other_minima": [{"uncorrected_energy_over_this_in_hse06_ev": 0.12, "unpaired_electrons": 3}], "unpaired_electrons_tried_in_either_method": [1, 3], "starts": {"HSE06": 3, "r²SCAN": 20}, "largest_force_ev_per_angstrom": 0.032, "relaxed_positions_of_atoms_that_moved_over_0.15_angstrom": {"Hf2": [8.53, 2.46, 2.63], "Hf3": [7.96, 2.86, 5.92], "Hf10": [9.48, 10.47, 4.09], "N32": [7.98, 4.06, 3.96], "N34": [4.67, 7.12, 0.22], "N36": [-0.67, 0.34, 3.8], "O40": [0.44, 1.92, 7.97], "O43": [6.77, 8.14, 1.86], "O49": [5.99, 2.79, 5.13], "O52": [4.07, 9.88, 10.91], "O57": [8.31, 1.44, 4.34], "O58": [7.92, 1.0, 6.71], "O61": [8.24, 9.14, 4.9], "O71": [10.75, 9.12, 3.1], "O79": [4.19, 3.24, 3.29], "O82": [5.9, 10.62, 1.84], "O83": [4.11, 1.53, 1.13], "O86": [10.43, 10.27, 6.09], "O87": [8.42, 10.3, 2.44], "Si97": [7.2, 9.69, 1.61], "Mo110": [5.02, 1.36, 2.96]}}]}